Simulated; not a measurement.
{"formula": "C13H9ClN2O2S", "space_group": "P-1", "property": "relaxed structure and formation energy", "method": {"name": "r²SCAN+rVV10", "program": "dft", "known_error": "On molecular and organic crystals with hydrogen in our tests, none with a Hubbard U, it put 14 formation energies 0.1 eV per atom below their measured enthalpies, and made volumes 5% too small, on average. Its competing phases and elements may have used any of our builds. Put on one zero, their energies agreed within 0.13 meV per atom in nine of ten, but about one magnetic run in fifty ended in another state."}, "notes": ["The hull is built from a list of measured and predicted phases of these elements, in the same method. Most of those were relaxed by a learned potential and then loosely by DFT, which in a few left the potential's cell as it was.", "The formation energy leaves out zero-point energy, which matters with so much hydrogen, and in our tests those of compounds rich in N–H bonds lay 0.06 to 0.19 eV per atom below their measured enthalpies.", "The cohesive energy is relative to free atoms, and not to free molecules.", "An organic compound can lie far above the hull and still keep, since its bonds change only over high barriers.", "The groups are judged by their atoms' distances, and leave out bonds to metals.", "A label such as C1 counts that element's sites, in the structure's order.", "The formation energy is relative to graphite, H₂ molecules, O₂ molecules, N₂ molecules, orthorhombic S₈ and Cl₂ molecules.", "Our list of phases has no other structure of this formula, so none was compared.", "In a crystal of molecules, the gap in r²SCAN+rVV10 was typically 35 to 45% narrower than by G₀W₀ in our tests."], "values": {"formation_energy_eV_per_atom": -0.122, "energy_above_hull_meV_per_atom": 291, "cohesive_energy_eV_per_atom": 5.15, "band_gap_eV": 2.59, "gap_is_direct": false, "least_direct_gap_eV": 2.74, "density_g_per_cm3": 1.66, "volume_Å3_per_atom": 10.47, "magnetic_order": "none", "covalent_groups_of_non_metals_per_formula_unit": {"C13H9ClN2O2S": 1}, "dimensions_of_bonding": 0, "is_polar": false, "nearest_neighbours_Å": {"H–N": 1.02, "C–H": 1.08, "C–N": 1.32, "C–C": 1.38, "O–S": 1.44, "C–Cl": 1.74}, "neighbours": {"C1, C2, C5, C6, C7, C9, C10 and C11": "1 H at 1.08 Å and 2 C at 1.38 to 1.40 Å (C–C–C 117 to 122°)", "C3": "2 C at 1.38 and 1.39 Å (122° apart) and 1 Cl at 1.74 Å", "C4": "2 C at 1.40 Å and 1 N at 1.41 Å", "C8": "2 C at 1.38 and 1.39 Å (123° apart) and 1 S at 1.76 Å", "C12": "2 N at 1.32 and 1.34 Å (124° apart) and 1 C at 1.48 Å", "C13": "3 C (2 at 1.39 and 1 at 1.48 Å)", "H1, H2, H3, H5, H6, H7, H8 and H9": "1 C at 1.08 Å", "H4": "1 N at 1.02 Å, facing 1 O at 2.00 Å (N–H···O 166°)", "O1 and O2": "1 S at 1.44 to 1.45 Å", "N1": "1 H at 1.02 Å and 2 C at 1.34 and 1.41 Å (C–N–C 129°)", "N2": "1 C at 1.32 Å and 1 S at 1.63 Å (C–N–S 110°)", "S": "2 O at 1.44 and 1.45 Å (115° apart), 1 N at 1.63 Å and 1 C at 1.76 Å", "Cl": "1 C at 1.74 Å"}, "lowest_mixture_of_other_formulas": [{"formula": "C", "share_of_atoms": 0.464}, {"formula": "NH4Cl", "space_group": "P-43m", "share_of_atoms": 0.214, "formation_energy_eV_per_atom": -0.706, "structure_is_from": "the Materials Project"}, {"formula": "(NH4)2SO4", "space_group": "Pna2_1", "share_of_atoms": 0.201, "formation_energy_eV_per_atom": -0.92, "structure_is_from": "the Materials Project"}, {"formula": "(NH4)2S5", "space_group": "P2_1/c", "share_of_atoms": 0.067, "formation_energy_eV_per_atom": -0.3, "structure_is_from": "the Materials Project"}, {"formula": "H2O", "space_group": "R-3", "share_of_atoms": 0.054, "formation_energy_eV_per_atom": -1.067, "structure_is_from": "the Materials Project"}], "energy_above_that_mixture_meV_per_atom": 291}, "structure": {"cell": {"a": 7.173, "b": 7.594, "c": 11.052, "alpha": 95.17, "beta": 99.03, "gamma": 96.93}, "sites": [["C", "2i", -0.0015, 0.371, 0.1503], ["C", "2i", 0.0417, 0.2133, 0.9581], ["C", "2i", 0.0725, 0.7419, 0.9566], ["C", "2i", 0.1914, 0.4427, 0.1729], ["C", "2i", 0.2324, 0.2863, 0.9824], ["C", "2i", 0.2562, 0.1312, 0.3894], ["C", "2i", 0.3091, 0.4006, 0.0883], ["C", "2i", 0.3362, 0.2172, 0.5045], ["C", "2i", 0.349, 0.7421, 0.5469], ["C", "2i", 0.3789, 0.1099, 0.3046], ["C", "2i", 0.4273, 0.8275, 0.6639], ["C", "2i", 0.4323, 0.6282, 0.3347], ["C", "2i", 0.4705, 0.7192, 0.4623], ["H", "2i", 0.0157, 0.8747, 0.1253], ["H", "2i", 0.094, 0.5952, 0.785], ["H", "2i", 0.1055, 0.0816, 0.3659], ["H", "2i", 0.1517, 0.5721, 0.336], ["H", "2i", 0.1981, 0.6935, 0.5245], ["H", "2i", 0.323, 0.2541, 0.9162], ["H", "2i", 0.3232, 0.0452, 0.2123], ["H", "2i", 0.3358, 0.8465, 0.7316], ["H", "2i", 0.4579, 0.4548, 0.1055], ["O", "2i", 0.0923, 0.3953, 0.6043], ["O", "2i", 0.1554, 0.115, 0.685], ["N", "2i", 0.2553, 0.5527, 0.2848], ["N", "2i", 0.4197, 0.3752, 0.722], ["S", "2i", 0.2279, 0.2714, 0.6329], ["Cl", "2i", 0.3127, 0.8287, 0.9852]], "relaxed_in": "r²SCAN+rVV10", "before_relaxation": {"source": "a measured one from the Crystallography Open Database", "space_group": "P-1", "cell": {"a": 7.222, "b": 7.914, "c": 11.217, "alpha": 96.18, "beta": 98.84, "gamma": 97.57}, "sites": [["C", "2i", 0.0043, 0.3688, 0.1558], ["C", "2i", 0.0448, 0.2231, 0.9643], ["C", "2i", 0.0662, 0.738, 0.9509], ["C", "2i", 0.1944, 0.4408, 0.1789], ["C", "2i", 0.233, 0.295, 0.9884], ["C", "2i", 0.2569, 0.1259, 0.3918], ["C", "2i", 0.308, 0.4033, 0.0939], ["C", "2i", 0.3337, 0.2164, 0.5031], ["C", "2i", 0.3563, 0.746, 0.5481], ["C", "2i", 0.3775, 0.099, 0.3095], ["C", "2i", 0.4329, 0.8379, 0.6609], ["C", "2i", 0.4368, 0.6246, 0.3407], ["C", "2i", 0.4745, 0.7185, 0.4651], ["H", "2i", 0.0056, 0.8497, 0.1073], ["H", "2i", 0.0743, 0.6074, 0.7881], ["H", "2i", 0.1281, 0.0838, 0.3722], ["H", "2i", 0.1751, 0.565, 0.3345], ["H", "2i", 0.2275, 0.7038, 0.5289], ["H", "2i", 0.3109, 0.2698, 0.9323], ["H", "2i", 0.3295, 0.0375, 0.2332], ["H", "2i", 0.3542, 0.8572, 0.7177], ["H", "2i", 0.4353, 0.4515, 0.1081], ["O", "2i", 0.0945, 0.391, 0.599], ["O", "2i", 0.155, 0.129, 0.6816], ["N", "2i", 0.2608, 0.5472, 0.2912], ["N", "2i", 0.4179, 0.381, 0.7159], ["S", "2i", 0.2261, 0.2753, 0.6288], ["Cl", "2i", 0.3057, 0.8262, 0.9787]]}}, "measured": ["Measured at an unlisted temperature: a = 7.222 Å, b = 7.914 Å, c = 11.217 Å, α = 96.18°, β = 98.84° and γ = 97.57° (Shah et al., Acta Crystallographica E, 2010; COD 2225859). The relaxed volume is 5.8% smaller. In the measured cell, the relaxed fractional coordinates put every atom but H within 0.13 Å of its measured place, and every H within 0.27 Å. A measured place of H is often rough, above all where it was found with X-rays, which hardly see H and put it too near the atom that it is bonded to."], "notes_on_the_results": {"notes": ["DFT reaches this structure both by itself and after a learned potential has taken the relaxation's first steps. No distortion of lower symmetry was looked for, except any that an order of spins or orbitals brings, so the crystal may be unstable against one.", "Its volume ends 6% smaller than in the measured structure from which it began. The calculation leaves out thermal and zero-point expansion.", "The strongest bonds, judged by their lengths, form separate C₁₃H₉O₂N₂SCl groups, and the shortest contact between those is H–O at 2.00 Å. Between atoms other than H it is O–N at 3.00 Å.", "No moments survive from a start with parallel spins.", "The band gap is indirect, from the zone-boundary point k = (0, 0.5, 0) to the zone-boundary point k = (0.5, 0, −0.5). The least direct gap lies at a point near k = (0.33, 0.29, −0.25). Here k is in the reciprocal axes of the conventional cell."]}, "run_times": {"relaxation_and_ground_state": ["The learned potential PET-MAD, first guess at the structure, which DFT may not use (56 atoms): 30 s on 4 vCPUs (Intel Xeon).", "r²SCAN+rVV10 single point, 2 runs (56 atoms, 18 k-points, spin-polarised): 11 to 14 s each on 16 vCPUs (AMD EPYC).", "r²SCAN+rVV10 relaxation, 5 runs (56 atoms): from 10 s (18 k-points, 2 steps) to 39 s (18 k-points, 13 steps) on 16 vCPUs (AMD EPYC), summing to 2.0 min.", "r²SCAN+rVV10 single point with band energies, 2 runs (56 atoms, 18 k-points): 18 s (bands at 54 k-points) and 19 s (bands at 52 k-points) on 16 vCPUs (AMD EPYC).", "Together these used 51 vCPU-minutes."]}}